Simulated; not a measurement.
{"formula": "Rb2Sb4O11", "space_group": "C2/m", "property": "band gap under pressure", "method": {"name": "r²SCAN, from cells of slightly less and more volume with the shape and atoms relaxed, at 0 K", "program": "dft", "known_error": "In our tests of r²SCAN on nine mostly stiff crystals without moments, the gap's dE/d ln V was on average 1.0 eV from the measured one and its dE/dP 7 meV per GPa, though a soft crystal's error per GPa can be many times that."}, "notes": ["The slopes leave out spin–orbit coupling, which can change them.", "The remaining notes are on the crystal's structure and ground state.", "The gap in r²SCAN is typically 20 to 30% too narrow, by our tests."], "structure": {"cell": {"a": 19.616, "b": 7.604, "c": 7.243, "beta": 95.33}, "sites": [["Rb", "4i", 0.0092, 0, 0.2558], ["Rb", "4i", 0.2359, 0, 0.0075], ["Sb", "4i", 0.4243, 0, 0.383], ["Sb", "4i", 0.4284, 0, 0.9016], ["Sb", "8j", 0.1745, 0.2431, 0.4366], ["O", "4g", 0, 0.3295, 0], ["O", "4i", 0.1609, 0, 0.3608], ["O", "4i", 0.3333, 0, 0.4902], ["O", "4i", 0.3832, 0, 0.1322], ["O", "4i", 0.4768, 0, 0.6547], ["O", "8j", 0.0888, 0.2462, 0.5699], ["O", "8j", 0.1285, 0.3032, 0.1913], ["O", "8j", 0.2366, 0.213, 0.6663]], "relaxed_in": "r²SCAN", "starting_structure": "a measured one from the Crystallography Open Database"}, "values": {"gap_slope_with_pressure_meV_per_GPa": 79.4, "gap_slope_with_log_volume_eV": -6.29, "least_direct_gap_slope_with_log_volume_eV": -6.85, "hydrostatic_bulk_modulus_GPa": 79.3}, "ground_state": {"method": "r²SCAN", "program": "dft", "energy_above_hull_meV_per_atom": 0, "band_gap_eV": 2.81, "band_gap_with_spin_orbit_eV": 2.81, "magnetic_order": "none"}, "notes_on_the_results": {"notes": ["With 2% less and more volume (steps of 0.02 in ln V), and the shape and atoms relaxed, the pressure changes by +1.65 and −1.52 GPa, which is a bulk modulus of 79.3 GPa. Each 1% of volume changes a by 0.44%, b by 0.29% and c by 0.30%, and the angles too.", "The r²SCAN gap changes by +124 meV when squeezed and by −127 meV when stretched, so dE/d ln V is −6.29 eV and dE/dP is 79.4 meV per GPa.", "The least direct gap changes by +135 meV when squeezed and by −140 meV when stretched, so its dE/d ln V is −6.85 eV and its dE/dP is 86.5 meV per GPa."]}, "run_times": {"this_property": ["r²SCAN relaxation in a fixed cell, 7 runs (34 atoms, 75 k-points): from 25 s (3 steps) to 47 s (6 steps) on 16 vCPUs (AMD EPYC), summing to 4.5 min.", "r²SCAN single point with band energies, 3 runs (34 atoms, 24 k-points, bands at 34 k-points): 14 to 21 s each on 16 vCPUs (AMD EPYC), summing to 51 s.", "Together these used 85 vCPU-minutes."]}}